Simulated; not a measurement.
{"fragment": "CH2CCH", "formula": "C3H3", "face": "Ni₂Al₃(10-11)", "about": "Part of a network of reactions for the thermal atomic layer deposition of Ni2Al3 on itself. The slab was cut from the crystal at rev-vdW-DF2's lattice (a = 4.023, c = 4.895 Å), and is 8.5 Å thick, with its lowest 56% of atoms held and Al outermost. In rev-vdW-DF2 it had the lowest surface energy of 27 endings of 9 low-index faces that aren't polar, each in its smallest cell, at chemical potentials midway between those of the film's equilibria with its two neighbouring solids. In rev-vdW-DF2's tests of this slab with Cl, CO and an adatom, a finer k-mesh than the energies' moved an energy of adsorption by up to 0.01 eV (0.9%), a wider cell (where the site was the same) by 0.01 eV (0.9%), and more held layers by 0.04 eV (2.9%), where the percentages are of those energies' mean size.", "method": "Plane-wave PAW DFT. rev-vdW-DF2 made the structures and vibrations, from starts that learned potentials proposed, and r²SCAN+rVV10, optB88-vdW and RPBE are single points on those structures. optB88-vdW is close kin to rev-vdW-DF2, so their agreement shows little, and RPBE has no dispersion, so it binds large fragments too weakly. A star marks what is adsorbed. Each fragment is alone in its cell on a clean face, where a film that grows is crowded and rough. Energies are electronic, with no zero-point energy unless they say so. The slab is Al60Ni30, with its lowest 50 atoms held, in a cell of 1.21 nm² by 25 Å, with a dipole correction. Its k-mesh is 2×2 shifted for structures and 3×3 for energies, which are extrapolated from a Gaussian smearing of 0.2 eV. Each energy had a search for lower electronic states. rev-vdW-DF2's also tested for a magnet, and the other methods have spin only where it found one. Free molecules and solids were relaxed in rev-vdW-DF2 too, in cells and meshes of their own, and each method has one cutoff for them and the slab. Atoms count as bonded within 1.22 times the sum of their covalent radii plus 0.1 Å, and hollows of different stacking aren't told apart. Wavenumbers are with the slab held still, so by the reduced mass the stretch of a bond to one of its atoms is too low, by up to about half where that atom is much the lighter.", "search": "The learned potential PET-MAD relaxed 112 starts, which were made by docking it at random sites. It then tried 64 changes to the lowest. Another learned potential relaxed 144 more starts. DFT relaxed 2 of the proposed structures.", "known_errors": ["Against 9 binding energies of H, O and small molecules on Ru, Rh and Ir, derived from measurements, the mean absolute error was 0.33 eV (29% of the mean size) in rev-vdW-DF2, 0.49 (43%) in r²SCAN+rVV10, 0.33 (29%) in optB88-vdW and 0.29 (25%) in RPBE. In rev-vdW-DF2, all of them were too strong. RPBE's error is mostly that of NH₃ and two alkanes, which it binds too weakly or not at all. In rev-vdW-DF2, 7 differences between them of over 0.2 eV (0.61 on average) were 25% off, and 100% had the right sign. So rev-vdW-DF2 missed our pass mark (0.2 eV and 25%, with differences under 50% off and 85% right in sign). Trends between faces are barely tested. No measured case had a halogen, a precursor or a large ligand, or was on Mo or a compound.", "A random 75 early fragments were searched again, about three times as hard and from another seed. In rev-vdW-DF2 that found a state over 0.1 eV lower (3% of a mean formation energy) in 6 of them, by at most 0.8 eV. The larger ones among them had had about 50 to 65 starts on PET-MAD, where later ones have 112."], "formation_energy_eV": {"reaction": "3 CH4(g) → CH2CCH* + 4.5 H2(g)", "rev-vdW-DF2": 2.52, "r²SCAN+rVV10": 2.79, "optB88-vdW": 2.41, "RPBE": 3.41, "range": "1.00 eV, 36% of their mean size (0.38 eV without RPBE)", "signs": "agree"}, "in_rev-vdW-DF2": {"bonded": "C to 2 Al (×2); C to 1 Al", "bonds_to_the_slab_Å": {"C1–Al(s)": [1.97, 2.14], "C3–Al(s)": [2.05, 2.27], "C4–Al(s)": [2.14]}, "own_bonds_Å": {"C1–H2": 1.11, "C1–C3": 1.43, "C3–C4": 1.42, "C4–H5": 1.1, "C4–H6": 1.1}, "bader_charge_e": -2.36, "bader_charges_e": {"C1": -1.17, "H2": 0.01, "C3": -0.77, "C4": -0.46, "H5": 0.02, "H6": 0.02}, "work_function_eV": {"clean": 3.87, "with_it": 3.83}, "largest_move_of_a_slab_atom_Å": 0.44, "wavenumbers_cm-1": "195 237 299 322 378 452 582 697 711 823 952 1069 1149 1295 1418 2897 2965 3044", "poses_and_their_eV_above_it_on_the_structures_mesh": [["C to 2 Al (×2); C to 1 Al", 0.0], ["C to 2 Al (×2); C to 1 Al", 0.14]], "structure_Å": "C1 0.00 0.00 1.45; H2 0.52 -0.42 2.34; C3 -0.35 1.39 1.49; C4 0.37 2.37 2.20; H5 1.12 2.08 2.95; H6 -0.10 3.35 2.38; Al(s) 1.55 -0.22 -0.01; Al(s) -1.08 -0.98 0.12; Al(s) -1.73 1.87 0.05; Al(s) 1.00 2.66 0.18"}, "run_times": ["a search for a fragment's poses with the learned potential PET-MAD (96 atoms): 714 s on 16 vCPUs (Intel Xeon).", "relaxations with a learned potential, and not DFT (96 atoms): 19 s on one shared H100.", "rev-vdW-DF2 relaxation of a slab, 3 runs (90 to 96 atoms): 31 to 160 s each on 16 vCPUs (AMD EPYC, Intel Xeon).", "rev-vdW-DF2 single point on a slab, with a search for lower electronic states, 3 runs (90 to 96 atoms): 43 to 650 s each on 16 vCPUs (Intel Xeon).", "r²SCAN+rVV10 single point on a slab, with a search for lower electronic states, 2 runs (90 to 96 atoms): 135 to 312 s each on 16 vCPUs (AMD EPYC, Intel Xeon).", "optB88-vdW single point on a slab, with a search for lower electronic states, 2 runs (90 to 96 atoms): 32 to 120 s each on 16 vCPUs (AMD EPYC, Intel Xeon).", "RPBE single point on a slab, with a search for lower electronic states, 2 runs (90 to 96 atoms): 42 to 103 s each on 16 vCPUs (AMD EPYC, Intel Xeon).", "rev-vdW-DF2 force constants of an adsorbate by finite differences in the DFT code (96 atoms): 1,061 s on 16 vCPUs (Intel Xeon)."]}